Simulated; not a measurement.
{"fragment": "MoI", "formula": "MoI", "face": "Mo₃Si(110)", "about": "Part of a network of reactions for the thermal atomic layer deposition of Mo3Si on itself. The slab was cut from the crystal at rev-vdW-DF2's lattice (a = 4.891 Å), and is 6.7 Å thick, with its lowest 44% of atoms held and Si outermost. In rev-vdW-DF2 it had the lowest surface energy of 15 endings of 5 low-index faces that aren't polar, each in its smallest cell, at chemical potentials midway between those of the film's equilibria with its two neighbouring solids. In rev-vdW-DF2's tests of this slab with Cl, CO and an adatom, a finer k-mesh than the energies' moved an energy of adsorption by up to 0.008 eV (0.5%), a wider cell (where the site was the same) by 0.005 eV (0.3%), and more held layers by 0.05 eV (3.1%), where the percentages are of those energies' mean size.", "method": "Plane-wave PAW DFT. rev-vdW-DF2 made the structures and vibrations, from starts that learned potentials proposed, and r²SCAN+rVV10, optB88-vdW and RPBE are single points on those structures. optB88-vdW is close kin to rev-vdW-DF2, so their agreement shows little, and RPBE has no dispersion, so it binds large fragments too weakly. A star marks what is adsorbed. Each fragment is alone in its cell on a clean face, where a film that grows is crowded and rough. Energies are electronic, with no zero-point energy unless they say so. The slab is Mo48Si24, with its lowest 32 atoms held, in a cell of 1.35 nm² by 22.5 Å, with a dipole correction. Its k-mesh is 2×2 shifted for structures and 3×3 shifted for energies, which are extrapolated from a Gaussian smearing of 0.2 eV. Each energy had a search for lower electronic states. rev-vdW-DF2's also tested for a magnet, and the other methods have spin only where it found one. Free molecules and solids were relaxed in rev-vdW-DF2 too, in cells and meshes of their own, and each method has one cutoff for them and the slab. Atoms count as bonded within 1.22 times the sum of their covalent radii plus 0.1 Å, and hollows of different stacking aren't told apart. Wavenumbers are with the slab held still, so by the reduced mass the stretch of a bond to one of its atoms is too low, by up to about half where that atom is much the lighter.", "search": "The learned potential PET-MAD relaxed 40 starts, which were made by docking it at random sites. It then tried 16 changes to the lowest. Another learned potential relaxed 48 more starts. DFT relaxed 5 of the proposed structures.", "known_errors": ["Against 9 binding energies of H, O and small molecules on Ru, Rh and Ir, derived from measurements, the mean absolute error was 0.33 eV (29% of the mean size) in rev-vdW-DF2, 0.49 (43%) in r²SCAN+rVV10, 0.33 (29%) in optB88-vdW and 0.29 (25%) in RPBE. In rev-vdW-DF2, all of them were too strong. RPBE's error is mostly that of NH₃ and two alkanes, which it binds too weakly or not at all. In rev-vdW-DF2, 7 differences between them of over 0.2 eV (0.61 on average) were 25% off, and 100% had the right sign. So rev-vdW-DF2 missed our pass mark (0.2 eV and 25%, with differences under 50% off and 85% right in sign). Trends between faces are barely tested. No measured case had a halogen, a precursor or a large ligand, or was on Mo or a compound.", "In all 26 whole reactions that were checked against tabulated enthalpies (of metal halides, carbonyls and RuO₄), all four methods put the way from the gaseous precursor to the film too far uphill, by a mean 1.6 to 1.9 eV a molecule (47% to 57% of the mean size). Their spread doesn't show this error, and how it's shared among the steps is unknown.", "A random 75 early fragments were searched again, about three times as hard and from another seed. In rev-vdW-DF2 that found a state over 0.1 eV lower (3% of a mean formation energy) in 6 of them, by at most 0.8 eV. The larger ones among them had had about 50 to 65 starts on PET-MAD, where later ones have 112."], "formation_energy_eV": {"reaction": "Mo(solid) + HI(g) → MoI* + 0.5 H2(g)", "rev-vdW-DF2": -0.97, "r²SCAN+rVV10": -1.02, "optB88-vdW": -1.04, "RPBE": -0.79, "range": "0.25 eV, 26% of their mean size (0.07 eV without RPBE)", "signs": "agree"}, "in_rev-vdW-DF2": {"bonded": "Mo to 3 Mo and 3 Si", "bonds_to_the_slab_Å": {"Mo1–Mo(s)": [2.43, 2.85, 2.86], "Mo1–Si(s)": [2.54, 2.72, 2.73]}, "own_bonds_Å": {"Mo1–I2": 2.63}, "bader_charge_e": 0.04, "bader_charges_e": {"Mo1": 0.43, "I2": -0.39}, "work_function_eV": {"clean": 4.7, "with_it": 5.03}, "d_band_centre_of_the_bonded_atoms_when_clean_eV": -0.36, "largest_move_of_a_slab_atom_Å": 0.16, "wavenumbers_cm-1": "14 18 93 102 175 253", "poses_and_their_eV_above_it_on_the_structures_mesh": [["Mo to 3 Mo and 3 Si", 0.0], ["Mo to 3 Mo and 3 Si; I to 1 Mo", 0.2], ["Mo to 4 Mo and 2 Si; I to 1 Mo", 0.4]], "structure_Å": "Mo1 0.00 0.00 0.91; I2 0.08 0.09 3.53; Mo(s) 0.62 -1.28 -1.57; Mo(s) -1.41 0.16 -1.57; Mo(s) 1.08 1.52 -0.65; Si(s) -1.32 2.25 0.10; Si(s) 2.56 -0.49 0.10; Si(s) -1.39 -1.96 0.07"}, "run_times": ["a search for a fragment's poses with the learned potential PET-MAD (74 atoms): 292 s on 16 vCPUs (AMD EPYC).", "relaxations with a learned potential, and not DFT (74 atoms): 6 s on one shared H100.", "rev-vdW-DF2 relaxation of a slab, 6 runs (72 to 74 atoms): 31 to 209 s each on 16 vCPUs (AMD EPYC, Intel Xeon).", "rev-vdW-DF2 single point on a slab, with a search for lower electronic states, 3 runs (72 to 74 atoms): 19 to 393 s each on 16 vCPUs (AMD EPYC).", "r²SCAN+rVV10 single point on a slab, with a search for lower electronic states, 2 runs (72 to 74 atoms): 95 to 242 s each on 16 vCPUs (AMD EPYC).", "optB88-vdW single point on a slab, with a search for lower electronic states, 2 runs (72 to 74 atoms): 30 to 71 s each on 16 vCPUs (AMD EPYC).", "RPBE single point on a slab, with a search for lower electronic states, 2 runs (72 to 74 atoms): 39 to 62 s each on 16 vCPUs (AMD EPYC).", "rev-vdW-DF2 force constants of an adsorbate by finite differences in the DFT code (74 atoms): 206 s on 16 vCPUs (AMD EPYC)."]}